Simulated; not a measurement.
{"formula": "BaLaAgO3", "space_group": "P2_1/m", "property": "relaxed structure and formation energy", "method": {"name": "r²SCAN", "program": "dft", "known_error": "On oxides and halides in our tests, it missed measured formation enthalpies by 0.07 eV per atom and volumes by 1% on average. Its competing phases and elements may have used any of our builds. Put on one zero, their energies agreed within 0.13 meV per atom in nine of ten, but about one magnetic run in fifty ended in another state."}, "notes": ["A learned potential took the relaxation's first steps, and DFT finished it. No distortion of lower symmetry was looked for, except any that an order of spins or orbitals brings, so the crystal may be unstable against one.", "The hull is built from a list of measured and predicted phases of these elements, in the same method. Most of those were relaxed by a learned potential and then loosely by DFT, which in a few left the potential's cell as it was.", "In our tests the cohesive energies of 22 transition metals missed by 0.4 eV per atom on average, and a compound carries its elements' errors in proportion.", "A label such as O1 counts that element's sites, in the structure's order.", "Our list of phases has no other structure of this formula, so none was compared.", "r²SCAN puts Cu's and Ag's filled d levels too high, so such a compound's gap is typically 0.8 to 1.5 eV too narrow, and can close."], "structure": {"cell": {"a": 7, "b": 3.85, "c": 9.408, "beta": 104.71}, "sites": [["Ag", "2e", 0.2066, 0.25, 0.0036], ["Ba", "2e", 0.4658, 0.25, 0.6853], ["La", "2e", 0.0314, 0.25, 0.3339], ["O", "2e", 0.151, 0.25, 0.7802], ["O", "2e", 0.299, 0.25, 0.2274], ["O", "2e", 0.799, 0.25, 0.5005]], "relaxed_in": "r²SCAN", "before_relaxation": {"source": "a calculated one from the Alexandria database", "space_group": "P2_1/m", "cell": {"a": 7.07, "b": 3.876, "c": 9.523, "beta": 104.9}, "sites": [["Ag", "2e", 0.2035, 0.25, 0.0035], ["Ba", "2e", 0.4641, 0.25, 0.688], ["La", "2e", 0.0329, 0.25, 0.3355], ["O", "2e", 0.1468, 0.25, 0.7794], ["O", "2e", 0.2965, 0.25, 0.2284], ["O", "2e", 0.8008, 0.25, 0.499]]}}, "values": {"formation_energy_eV_per_atom": -2.509, "energy_above_hull_meV_per_atom": 47, "cohesive_energy_eV_per_atom": 5.4, "band_gap_eV": 3.14, "gap_is_direct": false, "least_direct_gap_eV": 3.25, "density_g_per_cm3": 5.85, "volume_Å3_per_atom": 20.44, "magnetic_order": "none", "dimensions_of_bonding": 3, "is_polar": false, "nearest_neighbours_Å": {"Ag–O": 2.04, "La–O": 2.34, "Ba–O": 2.53}, "neighbours": {"Ag": "2 O at 2.04 Å (173° apart)", "Ba": "6 O (3 at 2.53 to 2.58 and 3 at 2.92 to 3.24 Å)", "La": "6 O at 2.34 to 2.57 Å [LaO₆ octahedron, angles 77 to 106°]", "O1": "1 Ag at 2.04 Å, 2 La at 2.41 Å and 1 Ba at 2.58 Å", "O2": "1 Ag at 2.04 Å, 1 La at 2.34 Å and 2 Ba at 2.53 Å", "O3": "3 La (1 at 2.53 and 2 at 2.57 Å) and 3 Ba (2 at 2.92 and 1 at 3.24 Å)"}, "shortest_distances_of_other_pairs_Å": {"Ag–Ag": 3.46, "Ag–La": 3.62, "Ag–Ba": 3.76, "La–La": 3.79, "Ba–Ba": 3.85, "Ba–La": 3.88}, "lowest_mixture_of_other_formulas": [{"formula": "Ba2AgO3", "space_group": "Immm", "share_of_atoms": 0.5, "formation_energy_eV_per_atom": -2.044, "structure_is_by_analogy": true}, {"formula": "La2O3", "space_group": "P-3m1", "share_of_atoms": 0.417, "formation_energy_eV_per_atom": -3.683, "structure_is_from": "the Materials Project"}, {"formula": "Ag", "share_of_atoms": 0.083}], "energy_above_that_mixture_meV_per_atom": 47}, "notes_on_the_results": {"notes": ["Through its 6 O, Ba shares edges with 4 Ba and 5 La, and corners with 3 La. Through its 6 O, La shares edges with 5 Ba and 4 La, and corners with 3 Ba. That count leaves out Ag.", "The formation energy is relative to fcc Ag, bcc Ba, double hcp La and O₂ molecules.", "No moments survive from a start with parallel spins.", "The band gap is indirect, from a point near k = (0, 0.45, 0.5) to Γ. The least direct gap lies at Γ. Here k is in the reciprocal axes of the conventional cell."]}, "run_times": {"relaxation_and_ground_state": ["The learned potential PET-MAD, first guess at the structure, which DFT may not use (12 atoms): 12 s on 4 vCPUs (Intel Xeon).", "r²SCAN single point, 2 runs (12 atoms): 12 s (36 k-points, spin-polarised) and 24 s (150 k-points) on 4 vCPUs (AMD EPYC).", "r²SCAN relaxation (12 atoms, 36 k-points, 5 steps): 18 s on 4 vCPUs (AMD EPYC).", "r²SCAN single point with band energies (12 atoms, 36 k-points, bands at 100 k-points): 14 s on 16 vCPUs (AMD EPYC).", "r²SCAN single point with band energies, 2 runs (12 atoms, 36 k-points): 13 s (bands at 24 k-points) and 26 s (bands at 52 k-points) on 4 vCPUs (AMD EPYC).", "Together these used 11 vCPU-minutes."]}}